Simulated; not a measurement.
{"formula": "K8SnSb4", "space_group": "Fd-3m", "property": "large polarons", "method": {"name": "r²SCAN+rVV10, by Fröhlich's model and Feynman's solution of it, from the band masses, the Born charges and the vibrations at Γ, with the response to a field in r²SCAN", "program": "dft", "known_error": "In our tests on six simple semiconductors and halides, the electrons' coupling lay within 20% of the value that follows from measurements in five (listed by Devreese, arXiv:cond-mat/0004497) and was half of it in CuCl (whose measured phonon we took from memory), and holes, edges of d or f bands and compounds of Pb, Bi or Po weren't tested."}, "notes": ["Spin–orbit coupling is left out. Where an edge is made of the levels of Sn or Sb, other than s levels, it can change that carrier's mass severalfold, and the other values change with the mass.", "Masses are in electron masses, at the polar phonons' energy from each band edge, and α is the Fröhlich coupling. The model leaves out short-range forces, which can trap a carrier whatever its α.", "Here k is in the reciprocal vectors of the cell that is given.", "The remaining notes are on the crystal's structure and ground state.", "With spin–orbit coupling a gap in r²SCAN+rVV10 is usually too narrow, so it needn't be nearer the real one than the gap without."], "caution": "Some of these results are doubtful; see the notes after them.", "structure": {"origin_choice": 2, "cell": {"a": 16.224}, "sites": [["K", "16c", 0, 0, 0], ["K", "48f", 0.3986, 0.125, 0.125], ["Sn", "8a", 0.125, 0.125, 0.125], ["Sb", "32e", 0.2283, 0.2283, 0.2283]], "relaxed_in": "r²SCAN+rVV10", "starting_structure": "a measured one from the Crystallography Open Database"}, "values": {"electron_frohlich_coupling": 0.597, "electron_polaron_binding_meV": 10, "electron_polaron_mass_m_e": 0.2, "hole_frohlich_coupling": null, "hole_polaron_binding_meV": null, "hole_polaron_mass_m_e": null, "mean_longitudinal_polar_phonon_meV": 17}, "ground_state": {"method": "r²SCAN+rVV10", "program": "dft", "energy_above_hull_meV_per_atom": 0, "magnetic_order": "none"}, "notes_on_the_results": {"notes": ["ε∞ is 6.12 and ε₀ is 8.83, and 1/ε∞ − 1/ε₀, as a mean over directions, is 0.0503. The longitudinal polar modes that screen most lie at about 17 meV.", "Electrons, at Γ: the conductivity mass is 0.18, and α uses ⟨√m⟩² = 0.17. Summed over the polar modes, α is 0.60, and with a mean phonon of 17 meV the length √(ħ/2mω) is 35.8 Å. The polaron is bound by 10.2 meV, and its mass is 0.20.", "Holes, at a point near k = (0.5, 0.5, 0): the conductivity mass is 15, and α uses ⟨√m⟩² = 29. Summed over the polar modes, α is 7.64, and with a mean phonon of 17 meV the length √(ħ/2mω) is 2.8 Å. The polaron is bound by 155 meV, and its mass is 530. With the band's anisotropy, the coupling adds to the polaron's mass, to first order, as α = 9.41 would in a round band. By direction and band, the masses run from about 9.4 to 110 or more, so one mass stands for them only roughly. The polaron's binding and mass are unsure, since so strongly coupled a carrier may well trap itself and hop, which a large polaron's model doesn't describe. The conductivity mass and the polaron's mass are unsure, since they depend on how the band is interpolated and averaged between the calculated directions. None of these numbers for the holes counts as a value, since in some directions their band turns back short of the energy at which its mass is fitted, so that the fitted masses jump from one direction to the next.", "Each band within 0.12 eV of an edge is calculated out to 0.4 Å⁻¹ from it, and interpolated smoothly between the calculated directions. The conductivity mass is from the carriers' mean squared speed in those bands, by Boltzmann's weights. Their kT is set to two fifths of the phonons' energy, so that a parabolic band's current would be carried at that energy.", "For the coupling and the range of masses, a band is taken as a parabola in each direction, which understates α and the polaron's mass where it flattens further out. Where it doesn't reach the phonons' energy, the parabola is fitted where it comes nearest to that, and is rough. In the coupling, a split-off band counts by its Boltzmann factor at 300 K, or is left out if it's over 0.04 eV away and flat in some direction. A polaron's mass is the conductivity mass times the factor that Feynman's whole solution gives for the ellipsoid that best fits its band.", "With so narrow a calculated gap, ε∞ and a light band's mass can be far off, and the polarons' values with them.", "The remaining notes are on the crystal's structure and ground state.", "The ground state's band edges weren't searched for again with spin–orbit coupling, so its gap with that may be too wide.", "In r²SCAN+rVV10, a gap as narrow as this crystal's is often half the real one, or less."]}, "run_times": {"this_property": ["r²SCAN+rVV10 finite-difference Γ-point phonons with their ground state (26 atoms, 4×4×4 k-mesh): 7.9 min on 16 vCPUs (Intel Xeon).", "r²SCAN DFPT permittivity and Born charges with their ground state (26 atoms, 4×4×4 k-mesh, further k-points of its own for the field's response): 82 s on 16 vCPUs (AMD EPYC).", "r²SCAN+rVV10 single point with band energies, 2 runs (26 atoms, 3×3×3 k-mesh): 81 s (bands at 105 k-points) and 2.0 min (bands at 49 k-points) on 16 vCPUs (Intel Xeon).", "Together these used 3.4 vCPU-hours."]}}